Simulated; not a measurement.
{"formula": "BaRuTeO6", "space_group": "P312", "property": "dielectric response", "method": {"name": "r²SCAN finite displacements for the vibrations and the Born charges, by forces and Berry phases, and HSE06 perturbation theory for the electronic permittivity, at 0 K, in its magnetic order", "program": "dft", "known_error": "In our tests of this method on magnetic insulators in which HSE06 gave a value, most of them with a U, the electronic permittivity was typically 5% from the measured one (12 crystals, whose mean errors reached 10%), and the static one typically 7% (15, many measured at room temperature, whose mean errors reached 21%), but no tested crystal had a moment on a 4d or 5d metal."}, "notes": ["Perturbation theory here doesn't take r²SCAN with spin, so the electronic permittivity is HSE06's, on the same structure.", "The indices and the reflectance, at normal incidence, hold well below the gap and above the vibrations, and the polarisability is by Clausius and Mossotti's relation. A single permittivity is a mean over directions, and the single index and the reflectance follow from the mean electronic permittivity. The principal indices are listed lowest first, and the birefringence is their spread.", "Tensors have x along a and y in the plane of a and b, and a Born tensor is that of the atom at its site's listed position, with a row for each direction of the field.", "The listed frequencies are harmonic, at Γ and transverse, with each degenerate set given once. Stability away from Γ wasn't calculated.", "The static permittivity is for a cell that keeps its shape, so it leaves out any part from a piezoelectric strain.", "The values leave out spin–orbit coupling.", "The remaining notes are on the crystal's structure and ground state.", "The magnetic orders were compared without spin–orbit coupling, which is strong on Ru, and can change which is lowest.", "r²SCAN can choose the wrong magnetic order, or give one to a crystal that really has none."], "caution": "Some of these results are doubtful; see the notes after them.", "values": {"static_permittivity": 10.5, "electronic_permittivity": 3.89, "ionic_permittivity": 6.64, "refractive_index": 1.97, "principal_refractive_indices": [1.748, 2.074, 2.074], "birefringence": 0.327, "reflectance_below_the_gap": 0.107, "electronic_polarisability_Å3_per_formula_unit": 16.2, "static_permittivity_tensor": [[12.0, 0, 0], [0, 12.0, 0], [0, 0, 7.49]], "electronic_permittivity_tensor": [[4.3, 0, 0], [0, 4.3, 0], [0, 0, 3.05]], "born_charges_e": [{"site": "Ba", "mean": 2.94, "tensor": [[2.55, 0, 0], [0, 2.55, 0], [0, 0, 3.73]]}, {"site": "Ru", "mean": 3.16, "tensor": [[3.67, 0, 0], [0, 3.67, 0], [0, 0, 2.14]]}, {"site": "Te", "mean": 4.88, "tensor": [[6.16, 0, 0], [0, 6.16, 0], [0, 0, 2.34]]}, {"site": "O", "mean": -1.83, "tensor": [[-1.54, 0.28, 0.49], [0.01, -2.58, -0.55], [0.54, -0.2, -1.37]]}], "infrared_active_frequencies_cm-1": [90, 114, 186, 207, 237, 296, 332, 408, 512, 545, 548, 623, 661], "permittivity_that_each_adds": [2.01, 1.12, 0.0, 0.1, 0.1, 0.39, 0.15, 2.08, 0.17, 0.0, 0.23, 0.26, 0.02], "other_optical_frequencies_cm-1": [275, 586, 670], "highest_polar_longitudinal_frequency_cm-1": 701}, "structure": {"cell": {"a": 5.273, "c": 5.759}, "sites": [["Ba", "1a", 0, 0, 0], ["Ru", "1d", "1/3", "2/3", 0.5], ["Te", "1f", "2/3", "1/3", 0.5], ["O", "6l", 0.3905, 0.0066, 0.6917]], "relaxed_in": "r²SCAN", "starting_structure": "a calculated one, made by putting other elements into a structure from the Materials Project or the Crystallography Open Database and relaxing it with the learned potential PET-OMat"}, "ground_state": {"method": "r²SCAN", "program": "dft", "energy_above_hull_meV_per_atom": 0, "magnetic_order": "antiferromagnetic", "kind_of_order_is_decided_in_this_method": false}, "notes_on_the_results": {"notes": ["Of the 6.64 that the ions add to the mean permittivity, 2.08 comes from the vibration at 408 cm⁻¹ (kinetic energy 86% O), 2.01 from that at 90 cm⁻¹ (70% Ba and 11% Te) and 1.12 from that at 114 cm⁻¹ (62% Ba, 22% O and 11% Ru). The polar vibrations' mean frequency, weighted by what each adds and taken over inverse squares, is 136 cm⁻¹.", "The lowest optical vibration's kinetic energy is 70% Ba and 11% Te, and the highest one's 100% O.", "Where the gap without exact exchange is narrow or closed, as it is here, HSE06's electronic permittivity can be far off.", "For comparison, the crystal was relaxed again and calculated wholly in PBEsol, with a U of 3.5 eV on Ru. Its volume there is 1.2% smaller. Its gap on the k-mesh is then 1.53 eV. That gives a mean electronic permittivity of 4.46 and a static one of 11.4, with the lowest vibration at 89 cm⁻¹. That relaxation, and any run in PBEsol with phonons or Berry phases, count in this record's times, but not in its values.", "The remaining notes are on the crystal's structure and ground state.", "The magnetic order is undecided, since the lowest states are too close to rank with confidence.", "The gap depends on the order: in r²SCAN and on the same k-points, another state, with a net moment of 2.0 μB per formula unit, has a gap that is 0.09 eV narrower.", "Without a U, the gap in r²SCAN of a compound with moments on an open d shell can be several times too narrow."]}, "run_times": {"this_property": ["r²SCAN finite-difference Γ-point phonons with their ground state (18 atoms, 196 k-points, spin-polarised): 5.5 min on 16 vCPUs (AMD EPYC).", "r²SCAN single point with Berry-phase polarisation, 10 runs (18 atoms, 196 k-points, spin-polarised): 8 to 49 s each on 16 vCPUs, summing to 6.7 min.", "HSE06 single point (18 atoms, 32 k-points, spin-polarised): 33 s on 16 vCPUs (AMD EPYC).", "HSE06 DFPT permittivity and Born charges with their ground state (18 atoms, 32 k-points, further k-points of its own for the field's response, spin-polarised): 2.7 min on 32 vCPUs (AMD EPYC).", "PBEsol+U single point, 5 runs (18 atoms, spin-polarised): from 9 s (32 k-points, light settings) to 29 s (196 k-points) on 4 vCPUs, summing to 77 s.", "PBEsol+U search for the lowest filling of the orbitals, 2 runs (18 atoms, 12 k-points, spin-polarised, light settings): 7 to 32 s each on 4 vCPUs.", "PBEsol+U relaxation (18 atoms, 48 k-points, spin-polarised, 5 steps): 8 s on 16 vCPUs (AMD EPYC).", "PBEsol+U single point with band energies, 3 runs (18 atoms, 196 k-points, spin-polarised): from 13 s (bands at 26 k-points) to 19 s (bands at 42 k-points) on 16 vCPUs (AMD EPYC), summing to 48 s.", "PBEsol+U DFPT Γ-point phonons, permittivity and Born charges with their ground state (18 atoms, 75 k-points, further k-points of its own for the field's response, spin-polarised): 70 s on 16 vCPUs (AMD EPYC).", "Together these used 5.5 vCPU-hours."]}}